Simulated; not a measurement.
{"formula": "BaVF5", "space_group": "P2_12_12_1", "property": "orbital make-up of the electronic states", "method": {"name": "r²SCAN+U (U = 1 eV on V), with Löwdin's projections of the states", "program": "our DFT code", "known_error": "In our tests on eleven compounds of Cr to Ni, VASP's U, which acts on other orbitals than our DFT code's, gave the d states 1 to 9 points more of the valence edge, in one made the lowest empty state another band's, and moved the d states' centre up by up to 0.4 eV and the anion's p down by up to 0.6 in the five where those were compared, while another choice of orbitals often changes a share by 10 to 60% of itself."}, "notes": ["Our DFT code projects the states on free atoms' orbitals, made orthogonal by Löwdin's method, and our own script averages over energy, so counts and shares are approximate.", "A shell's centre is the mean energy of the middle 80% of its filled states, over all its element's atoms, and its marks are the means around their 10% and 90% points. Its count includes its share of the bonds, so a formally empty shell has one too.", "What a shell has below the lowest energy that is counted, as in the 2s bands of N, O and F, is left out, so its count can be short.", "Energies are from the valence-band top, and states are counted down to −12 eV, or −17 for Ba 5p. A shell may have gaps between its marks, so its centre is a mean and needn't be a level. Weight in a distant band can pull a mark far out, and the centre too.", "The U lowers the filled states of the shell that it acts on and raises the empty ones, so these figures depend on its size.", "The shares of the highest filled and the lowest empty state are means over any states that are degenerate with them. Those within 0.3 eV can differ, since a flatter band nearby can outweigh that state.", "The rest of the states lies in shells that aren't named, such as most elements' outer s, or in no orbital, as between the atoms. Most metals' empty p shells aren't projected on, so their neighbours' counts and shares take in part of that weight.", "The empty d shell of Ba is projected on for the shares, and not for the counts.", "The d shell of Ba is wide enough to take in part of the neighbours' states, so its weight in the filled states can be too high.", "These states are calculated without spin–orbit coupling, which would split Ba 5p.", "The remaining notes are on the crystal's structure and ground state.", "In our tests on five chlorides and bromides, the gap in r²SCAN with a U was up to 1.5 eV too narrow. We have tested no fluoride, whose gap may be several eV too narrow.", "r²SCAN+U can choose the wrong magnetic order, or give one to a crystal that really has none."], "caution": "The crystal's structure or ground state is in some doubt; see the notes after the results.", "values": {"filled_shells": {"Ba 5p": {"electrons_per_atom": 6.0, "centre_eV": -11.55, "lower_mark_eV": -11.7, "upper_mark_eV": -10.6}, "V 3d": {"electrons_per_atom": 2.9, "centre_eV": -2.35, "lower_mark_eV": -6.1, "upper_mark_eV": 0.0}, "F 2p": {"electrons_per_atom": 5.7, "centre_eV": -4.64, "lower_mark_eV": -6.1, "upper_mark_eV": -3.6}}, "shares_within_0.3_eV_of_the_valence_band_top_percent": {"V 3d": 82, "F 2p": 17, "Ba 5d": 1, "the rest": 1}, "shares_within_0.3_eV_of_the_conduction_band_bottom_percent": {"V 3d": 87, "F 2p": 11, "Ba 5d": 1, "the rest": 1}, "shares_of_the_highest_filled_state_percent": {"V 3d": 80, "F 2p": 18, "the rest": 1}, "shares_of_the_lowest_empty_state_percent": {"V 3d": 88, "F 2p": 10, "Ba 5d": 1, "the rest": 1}}, "structure": {"cell": {"a": 5.07, "b": 5.622, "c": 14.093}, "sites": [["Ba", "4a", 0.2168, 0.1575, 0.1583], ["V", "4a", 0.198, 0.1459, 0.4141], ["F", "4a", -0.0076, 0.8701, 0.0046], ["F", "4a", 0.048, 0.8916, 0.4839], ["F", "4a", 0.0995, 0.6499, 0.1754], ["F", "4a", 0.1464, 0.0742, 0.8289], ["F", "4a", 0.1737, 0.5935, 0.8414]], "relaxed_in": "r²SCAN+U (U = 1 eV on V)", "starting_structure": "a guess, made by putting other elements into another crystal's structure, and relaxing or resizing it with learned potentials"}, "ground_state": {"method": "r²SCAN+U", "program": "our DFT code", "energy_above_hull_meV_per_atom": 0, "magnetic_order": "antiferromagnetic"}, "notes_on_the_results": {"notes": ["The highest energy at which Ba 5p holds most of the states is −11.34 eV, and the next band begins 4.60 eV above that.", "The remaining notes are on the crystal's structure and ground state.", "The electrons with a U may settle in several states, and this is the lowest that a search found in this cell."]}, "run_times": {"this_property": ["Our DFT code, r²SCAN+U single point with density of states, 2 runs (28 atoms, 75 k-points, 440-point k-mesh for the density of states, spin-polarised): 5.5 to 5.8 min each on 16 vCPUs (AMD EPYC).", "Of these, the runs added for the analysis of the shells (methods run: r²SCAN+U) used 93 vCPU-minutes.", "Of these, the runs added for the analysis of the band edges (methods run: r²SCAN+U) used 88 vCPU-minutes.", "A calculation may also rest on runs that weren't added for it."]}}